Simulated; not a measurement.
{"formula": "SrMn3O6", "space_group": "Cc", "property": "refractive index and optical absorption", "method": {"name": "r²SCAN+U by independent particles, moved to HSE06's gap, without excitons, local fields, phonons or spin–orbit coupling", "program": "dft", "known_error": "We have no test on magnets, and in our tests on 54 other crystals with direct gaps over 1.2 eV, it missed the refractive index measured below the gap by 3% on average."}, "notes": ["The onsets share the error of HSE06's gap. In our tests on 44 magnetic insulators of 3d metals, HSE06 missed the measured gap, mostly an edge of absorption, by 0.7 eV on average, and was usually too wide.", "Coordinates of k are in the reciprocal axes of the conventional cell.", "The remaining notes are on the crystal's structure and ground state.", "In our tests on oxides, the gap in r²SCAN with a U missed measured ones by 0.5 eV on average, and was about as often too wide as too narrow.", "r²SCAN+U can choose the wrong magnetic order, or give one to a crystal that really has none.", "With a U, an order of the d orbitals can distort a crystal far more than it really does."], "caution": "Some of these results are doubtful; see the notes after them.", "structure": {"cell": {"a": 7.335, "b": 13.495, "c": 4.934, "beta": 92.43}, "sites": [["Sr", "4a", 0, 0.2165, 0], ["Mn", "4a", 0.0076, 0.4098, 0.5474], ["Mn", "4a", 0.1869, 0.0574, 0.4195], ["Mn", "4a", 0.3255, 0.437, 0.9597], ["O", "4a", 0.0196, 0.1535, 0.5234], ["O", "4a", 0.0278, 0.0345, 0.1028], ["O", "4a", 0.189, 0.343, 0.7619], ["O", "4a", 0.1885, 0.4543, 0.3089], ["O", "4a", 0.3194, 0.1531, 0.2428], ["O", "4a", 0.3318, 0.0445, 0.7536]], "relaxed_in": "r²SCAN+U (U = 1.7 eV on Mn)", "starting_structure": "a calculated one from the Alexandria database"}, "values": {"refractive_index_at_long_wavelengths": 2.32, "electronic_permittivity": 5.37, "refractive_index_at_589_nm": 2.61, "refractive_index_at_589_nm_by_polarisation": {"along b": 2.33, "at 37° from c": 2.59, "at 34° from a": 2.88}, "birefringence_at_long_wavelengths": 0.282, "birefringence_at_589_nm": 0.544, "abbe_number": null, "onset_of_direct_absorption_at_1_per_μm_eV": 2.28, "onset_above_band_gap_eV": 0.07, "onset_of_direct_absorption_at_10_per_μm_eV": 2.41, "direct_absorption_at_589_nm_per_μm": 0, "efficiency_of_an_ideal_solar_cell_0.5_μm_thick_by_direct_absorption_percent": 15.4}, "ground_state": {"method": "r²SCAN+U", "program": "dft", "energy_above_hull_meV_per_atom": 77, "magnetic_order": "ferromagnetic", "kind_of_order_is_decided_in_this_method": false}, "notes_on_the_results": {"notes": ["Every transition is moved up by 1.14 eV, which makes the least direct gap 2.23 eV, as in HSE06. The band gap in HSE06 is 2.21 eV, and without phonons nothing is absorbed between the two.", "The transition across r²SCAN+U's least direct gap, at a point near k = (0.06, 0.88, 0.3), is weak: its Kane energy 2|p|²/m is 0.02 eV, as a mean over polarisations. No transition at that point up to 3.0 eV higher has a mean Kane energy of 1 eV.", "Some polarisation reaches 1 per μm at 2.26 eV, and at 2.34 eV all of them do, a spread of 0.08 eV. The first polarisation lies along b and the last at 29° from a, 90° apart.", "Up to 9 eV, the mean ε₂, smoothed by 0.1 eV, has peaks of 2.9 at 2.5 eV, 4.6 at 3.3 eV and 5.3 at 5.4 eV.", "The mean index doesn't rise from 656 nm to 486, where it is 2.51 and 2.42, so it has no Abbe number.", "Sunlight (AM1.5G) offers 10.5 mA/cm² above the band gap of 2.21 eV, of which a film 500 nm thick on a mirror, with no reflection at its front, absorbs 8.8. With only the radiative loss of a perfect absorber with that gap, a film's efficiency would be 15.4%. That is as uncertain as the absorption near the edge.", "The shift exceeds the gap that it corrects, so the strength of the absorption near the edge is uncertain. Where that absorption is strong, the index is uncertain too, even at long wavelengths. In a magnet one shift for all transitions is crude, and those within an ion's own shell, which colour many such crystals, are missing.", "The remaining notes are on the crystal's structure and ground state.", "The crystal's relaxation began in space group Cmc2_1 with 20 atoms in the primitive cell, and didn't keep that symmetry.", "The gap depends on the magnetic order: on the k-points of the final runs in r²SCAN+U, an order with opposed spins at +4.4 meV per Mn has a gap about 0.4 eV wider than the given order's."]}, "run_times": {"this_property": ["HSE06 single point with band energies (20 atoms, 45 k-points, bands at 13 k-points, spin-polarised): 1.9 min on 16 vCPUs (AMD EPYC).", "r²SCAN+U single point with independent-particle optics (20 atoms, 160 k-points, 198 bands, k·p interpolation between the k-points, spin-polarised): 2.6 min on 16 vCPUs (AMD EPYC).", "r²SCAN+U single point with independent-particle optics (20 atoms, 160 k-points, 1 k-point for the optics, 66 empty bands, spin-polarised): 2.4 min on 16 vCPUs (AMD EPYC).", "Together these used 1.8 vCPU-hours."]}}